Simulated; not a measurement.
{"formula": "Mg2Pd8Se", "space_group": "Immm", "property": "electric field gradients and quadrupole couplings", "method": {"name": "r²SCAN", "program": "dft", "known_error": "In our tests on 74 crystals, 83 quadrupole couplings of various elements lay typically 10% from the measured ones, and within 25% four times in five, though small ones can be far off."}, "notes": ["The gradients are for atoms at rest. Vzz is the tensor's principal value of largest size. A coupling is the size of eQVzz/h, for the isotope's tabulated quadrupole moment Q (Stone, IAEA, INDC(NDS)-0833, 2021). A site's number counts its element's sites in the structure's order."], "caution": "Some of these results are doubtful; see the notes after them.", "structure": {"cell": {"a": 4.504, "b": 5.675, "c": 13.592}, "sites": [["Mg", "4i", 0, 0, 0.1884], ["Pd", "4g", 0, 0.2438, 0], ["Pd", "4j", 0.5, 0, 0.3148], ["Pd", "8l", 0, 0.2611, 0.3605], ["Se", "2c", 0.5, 0.5, 0]], "relaxed_in": "r²SCAN", "starting_structure": "a calculated one from the Alexandria database"}, "values": {"sites": {"Mg": {"Vzz_1e21_V_per_m2": -0.36, "asymmetry": 0.28, "Vzz_axis": "along a", "isotope": "25Mg", "quadrupole_coupling_size_MHz": 1.73, "highest_NQR_line_MHz": 0.512}, "Pd1": {"Vzz_1e21_V_per_m2": null}, "Pd2": {"Vzz_1e21_V_per_m2": null}, "Pd3": {"Vzz_1e21_V_per_m2": null}, "Se": {"Vzz_1e21_V_per_m2": -6.1, "asymmetry": 0.72}}}, "ground_state": {"method": "r²SCAN", "program": "dft", "energy_above_hull_meV_per_atom": 70, "magnetic_order": "none"}, "notes_on_the_results": {"notes": ["In 10²¹ V/m², Vzz comes out as +2.56 (asymmetry 0.17) at Pd1, −2.25 (asymmetry 0.97) at Pd2 and +2.45 (asymmetry 0.43) at Pd3. That isn't given as a value, since it's what is left of large parts that cancel, on which our codes have disagreed.", "At Se, a coarser mesh of k-points may change the gradient by up to a quarter, or by 0.04 × 10²¹ V/m² where it is small.", "Where the asymmetry is near 1, Vzz's sign and axis say little."]}, "run_times": {"this_property": ["r²SCAN single point with electric field gradients (11 atoms, 1,125 k-points): 18 s on 16 vCPUs (AMD EPYC).", "r²SCAN single point with electric field gradients (11 atoms, 540 k-points): 36 s on 4 vCPUs (AMD EPYC).", "Together these used 7.2 vCPU-minutes."]}}